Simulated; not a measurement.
{"formula": "Ga2SbS4", "space_group": "I4/m", "property": "band gap and magnetic moments under pressure", "method": {"name": "r²SCAN+rVV10, from cells of slightly less and more volume with the shape and atoms relaxed, at 0 K", "program": "dft", "known_error": "In our tests of r²SCAN on nine mostly stiff crystals without moments, the gap's dE/d ln V was on average 1.0 eV from the measured one and its dE/dP 7 meV per GPa, though a soft crystal's error per GPa can be many times that, and those tests say nothing of a magnet's slopes."}, "notes": ["The slopes leave out spin–orbit coupling, which can change them.", "The remaining notes are on the crystal's structure and ground state.", "Another structure of this formula, one built by analogy with a form of BiGa₂S₄, in space group P4/nnc, lies 103 meV per atom below the crystal.", "Where the moments lie on non-metals, the gap in r²SCAN+rVV10 can be far narrower than a hybrid functional's.", "r²SCAN+rVV10 can choose the wrong magnetic order, or give one to a crystal that really has none."], "caution": "Some of these results are doubtful; see the notes after them.", "values": {"gap_slope_with_pressure_meV_per_GPa": null, "gap_slope_with_log_volume_eV": null, "least_direct_gap_slope_with_log_volume_eV": null, "log_moment_slope_with_log_volume": null, "hydrostatic_bulk_modulus_GPa": null}, "structure": {"cell": {"a": 7.343, "c": 6.064}, "sites": [["Ga", "4d", 0, 0.5, 0.25], ["Sb", "2a", 0, 0, 0], ["S", "8h", 0.1689, 0.3378, 0]], "relaxed_in": "r²SCAN+rVV10", "starting_structure": "a calculated one from the Alexandria database"}, "ground_state": {"method": "r²SCAN+rVV10", "program": "dft", "energy_above_hull_meV_per_atom": 103, "band_gap_eV": 1.26, "band_gap_with_spin_orbit_eV": 1.22, "magnetic_order": "antiferromagnetic"}, "notes_on_the_results": {"notes": ["The atoms move on by up to 0.22 Å once they are relaxed more tightly, even with no strain, so the numbers that follow may be far off, and don't count as results. With 2% less and more volume (steps of 0.02 in ln V), and the shape and atoms relaxed, in the same magnetic order, the pressure changes by +0.53 and −0.47 GPa, which is a bulk modulus of 25.0 GPa. Each 1% of volume changes a by 0.43% and c by 0.14%. With no strain, the r²SCAN+rVV10 gap comes out at 1.09 eV when the crystal is relaxed again, and not 1.26, so no slope is given. From the squeezed cell to the stretched one, the conduction bands begin 1.094, 1.089 and 1.087 eV above the top of the valence bands. The integral of the spin density's size, which is 0.14 μB per atom, changes by −1.35% when squeezed and by +1.37% when stretched, so d ln m/d ln V is 0.68.", "Its elastic constants didn't settle whether the structure is mechanically stable, and these results are for it with its symmetry kept."]}, "run_times": {"this_property": ["r²SCAN+rVV10 relaxation in a fixed cell, 5 runs (28 atoms, 75 k-points, spin-polarised): from 23 s (1 step) to 72 s (6 steps) on 16 vCPUs, summing to 3.8 min.", "r²SCAN+rVV10 single point with band energies, 3 runs (28 atoms, 75 k-points, bands at 24 k-points, spin-polarised): 20 to 39 s each on 16 vCPUs (Intel Xeon), summing to 90 s.", "Together these used 84 vCPU-minutes."]}}